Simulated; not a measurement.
{"formula": "Fe4Al3", "space_group": "I4/mmm", "property": "vacancy", "of": {"defect": "Al vacancy", "site": ["Al", "4e", 0, 0, 0.2931], "charge": 0}, "method": {"name": "r²SCAN supercell, relaxed in a fixed cell", "program": "dft", "known_error": "In 25 pure metals the vacancy's energy was 0.3 eV from the measured one on average and up to 1.1 eV off; no alloy or metallic compound was checked, and of magnetic compounds only two oxides, whose O vacancies were 0.3 and 0.9 eV too high."}, "notes": ["It is in an antiferromagnetic supercell of 112 atoms that repeats every 8.6 Å.", "In the compound the chemical potential of Al is at most its element's, and wherever it is lower, the vacancy costs less by as much.", "An element's sites are numbered in the order in which the structure lists them.", "The remaining notes are on the crystal's structure and ground state.", "r²SCAN puts the magnetic metals Cr, Fe and Co too low in energy beside many of their compounds, so one that has been made can seem unstable, most of all where that element is among its competing phases.", "r²SCAN can give a metal moments that are too large, or that the real one lacks, and can choose the wrong order."], "structure": {"cell": {"a": 3.05, "c": 19.151}, "sites": [["Fe", "4e", 0, 0, 0.1385], ["Fe", "4e", 0, 0, 0.4268], ["Al", "2a", 0, 0, 0], ["Al", "4e", 0, 0, 0.2931]], "relaxed_in": "r²SCAN", "starting_structure": "a calculated one from the Alexandria database"}, "values": {"formation_energy_with_its_atom_put_in_its_element_eV": 2.01, "the_same_with_no_atom_moved_eV": 2.31, "element_as": "fcc Al (space group Fm-3m)", "change_of_net_moment_muB": 1.0}, "ground_state": {"method": "r²SCAN", "program": "dft", "energy_above_hull_meV_per_atom": 38, "magnetic_order": "antiferromagnetic"}, "notes_on_the_results": {"notes": ["Of the sites that DFT relaxed, the cheapest is Al2.", "Relaxing moves the nearest atoms: 6 Fe by between 0.08 Å inwards and 0.12 Å outwards; 4 Al by 0.13 Å inwards.", "A learned potential (PET-OMat) gave DFT its first guess, and found no other low minimum by pushing the atoms around this vacancy. A further site was relaxed only with that potential, which puts Al1 higher, though it can misrank them."]}, "run_times": {"this_property": ["Choice of a supercell: 2 s on 16 vCPUs (AMD EPYC).", "The learned potential PET-OMat, relaxations of a supercell with a vacancy (111 atoms, 2 defect positions): 57 s on 16 vCPUs (AMD EPYC).", "r²SCAN relaxation in a fixed cell, 2 runs (16 k-points, spin-polarised, 4 steps): 2.0 min (112 atoms) and 2.0 min (111 atoms) on 16 vCPUs (Intel Xeon).", "r²SCAN single point (14 atoms, 800 k-points, spin-polarised): 11 s on 16 vCPUs (AMD EPYC).", "r²SCAN single point (14 atoms, 128 k-points, spin-polarised): 9 s on 4 vCPUs (Intel Xeon 6975P-C).", "r²SCAN single point (111 atoms, 16 k-points, spin-polarised): 4.6 min on 4 vCPUs (Intel Xeon 6975P-C).", "r²SCAN single point (111 atoms, 100 k-points, spin-polarised): 4.2 min on 16 vCPUs (AMD EPYC).", "Together these used 2.8 vCPU-hours.", "Its runs, timed or not, include those on the perfect crystal, but not any shared ones behind its element's energy."]}}